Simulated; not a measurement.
{"formula": "AlN", "space_group": "F-43m", "property": "point defect", "of": {"defect": "Be on Al's site"}, "method": {"name": "HSE06 supercell at one k-point, with the atoms held where r²SCAN left them after a search in PBEsol, and corrected for its size", "program": "VASP 6.6.1, with our DFT code for the band gap and the permittivities, and pydefect 0.10.1 for the correction", "known_error": "Only two deep acceptors' levels were checked, which were 0.06 and 0.13 eV deeper than measured; it binds localised holes less deeply than our study in r²SCAN, by up to 2 eV in the widest gaps."}, "notes": ["Charges from +1 to −1 were calculated, in a supercell of 72 atoms whose images lie 9.8 Å apart. There, at one mean-value k-point, away from Γ, VASP relaxed eight defect structures with PBEsol, and then, with r²SCAN, the best at each charge that the defect held. A relaxation stops, often at its first step in the second functional, once it is predicted to gain under 4 meV more in the first or 8 meV in the second, and that gain is counted. One that runs out of steps may have up to 50 meV left. The size correction (after Kumagai and Oba) uses a static permittivity of 8.0.", "Only the nearest neighbours are listed, so longer bonds may be left out.", "The remaining notes are on the crystal's structure and ground state.", "The gap in r²SCAN is typically 20 to 30% too narrow, by our tests."], "caution": "Some of these results are doubtful; see the notes after them.", "structure": {"cell": {"a": 4.37}, "sites": [["Al", "4a", 0, 0, 0], ["N", "4c", 0.25, 0.25, 0.25]], "relaxed_in": "r²SCAN", "starting_structure": "a calculated one from the Materials Cloud three-dimensional crystals database, as copied in the data set Massive Atomic Diversity"}, "values": {"host_band_gap_eV": 4.55, "stable_charges": [0, -1], "further_charges_may_be_stable": true, "transition_levels": [{"charges": "0/-1", "above_valence_band_eV": 1.24, "below_conduction_band_eV": 3.32}]}, "ground_state": {"method": "r²SCAN", "program": "our DFT code", "energy_above_hull_meV_per_atom": 24, "magnetic_order": "none"}, "notes_on_the_results": {"notes": ["VASP then ran HSE06 on three of the defect's structures and on the perfect cell, with the atoms held. Those are the states that were stable in r²SCAN or might become so, and the hybrid hasn't tested any other charge. The valence-band top is the perfect cell's highest level, moved by r²SCAN's step from its k-point to the true top, and the gap of 4.6 eV is HSE06's by our DFT code.", "As the Fermi level rises through the gap, the defect's charge goes from 0 to −1. (0/−1) lies 1.24 eV above the valence-band top and 3.32 eV below the conduction-band bottom. No positive state was found to be stable in the gap (but no starting structure put a second hole into the first one's distortion).", "Counting from the valence-band top, the study from r²SCAN's energies, in the same gap, has (0/−1) at 1.57 eV. That study's energy at a charge of 0 isn't plain r²SCAN's, whose self-interaction tends to spread a carrier. The trapped hole's energy is taken from its orbital, as calculated in the same structure without that carrier.", "At a charge of −1, it has 4 N at 1.83 Å, where Al had 4 N at 1.89 Å. At a charge of 0, with one unpaired electron and 71% of the atoms' spin on one N, it has 3 N at 1.72 Å, where Al had 4 N at 1.89 Å (of which 1 N is now 2.49 Å away), and lies 0.4 Å off the site.", "With self-interaction taken out, the study in r²SCAN traps a hole 1.57 eV from the valence-band top, at a charge of 0. Methods can differ by half an eV or more on such a carrier, even on one structure.", "HSE06 often makes so wide a gap too narrow, by a few tenths of an eV or, in the widest, by over 2 eV, so levels may lie further from one edge or both than is given, and one just inside the true gap may be missed.", "The remaining notes are on the crystal's structure and ground state.", "The crystal lies 24 meV per atom above another structure of this formula, a measured one (COD 9008860) in space group P6_3mc."]}, "run_times": {"this_property": ["Our DFT code, r²SCAN single point (2 atoms, 432 k-points): 3 s on 4 vCPUs (Intel Xeon).", "Our DFT code, HSE06 single point with band energies (2 atoms, 6×6×6 k-mesh, bands at 1 k-point): 2 s on 16 vCPUs (Intel Xeon).", "Our DFT code, r²SCAN single point with band energies (2 atoms, 10×10×10 k-mesh, bands at 4 k-points): 6 s on 4 vCPUs (Intel Xeon).", "Our DFT code, r²SCAN DFPT Γ-point phonons, permittivity and Born charges with their ground state (2 atoms, 432 k-points, further k-points of its own for the field's response): 6 s on 4 vCPUs (Intel Xeon).", "pydefect, finite-size charge corrections, 11 runs: 2 to 4 s each on 4 vCPUs, summing to 28 s.", "Its runs, timed or not, include those on the perfect crystal, and the semilocal search for the defect's structures."]}}